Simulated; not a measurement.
{"formula": "Ba2Ca3Bi4", "space_group": "P2_1/c", "property": "refractive index and optical absorption", "method": {"name": "r²SCAN with spin–orbit coupling, by independent particles, with the shift that would give HSE06's gap without the coupling, and without excitons, local fields or phonons", "program": "dft", "known_error": "In our tests it missed 15 measured gaps of compounds of Tl, Pb or Bi by 0.4 eV on average, mostly too low, and eight refractive indices were 4% too high."}, "notes": ["Each transition is smeared by 0.1 eV, which limits how well an onset is placed.", "The remaining notes are on the crystal's structure and ground state.", "The ground state's two gaps alone don't show whether spin–orbit coupling has inverted the bands.", "Without spin–orbit coupling, the gap in r²SCAN+rVV10 of a compound of Pb, Bi or Po can be far wider than the real one, as it is in PbTe and Bi₂Te₃.", "With spin–orbit coupling a gap in r²SCAN+rVV10 is usually too narrow, unless the bands are inverted, so it needn't be nearer the real one than the gap without."], "values": {"refractive_index_at_long_wavelengths": 3.89, "electronic_permittivity": 15.1, "refractive_index_at_589_nm": 3.17, "refractive_index_at_589_nm_by_polarisation": {"at 29° from a": 2.74, "along b": 3.45, "at 47° from c": 3.43}, "birefringence_at_long_wavelengths": 0.789, "birefringence_at_589_nm": 0.715, "abbe_number": null, "onset_of_direct_absorption_at_1_per_μm_eV": 0.59, "onset_above_band_gap_eV": 0.26, "onset_of_direct_absorption_at_10_per_μm_eV": 1.08, "direct_absorption_at_589_nm_per_μm": 35, "efficiency_of_an_ideal_solar_cell_0.5_μm_thick_by_direct_absorption_percent": 6.2}, "structure": {"cell": {"a": 8.363, "b": 9.279, "c": 8.704, "beta": 108.44}, "sites": [["Ba", "4e", 0.305, 0.1789, 0.445], ["Ca", "2a", 0, 0, 0], ["Ca", "4e", 0.2331, 0.64, 0.2166], ["Bi", "4e", 0.0165, 0.6469, 0.8401], ["Bi", "4e", 0.4138, 0.5404, 0.6326]], "relaxed_in": "r²SCAN+rVV10", "starting_structure": "a calculated one from the Alexandria database"}, "ground_state": {"method": "r²SCAN+rVV10", "program": "dft", "energy_above_hull_meV_per_atom": 0, "magnetic_order": "none"}, "notes_on_the_results": {"notes": ["Every transition is moved up by 0.23 eV, which without the coupling would make the least direct gap 0.82 eV, as in HSE06. The coupling narrows r²SCAN's least direct gap by 0.31 eV, to 0.27 eV, which the shift makes 0.50 eV. It narrows r²SCAN's band gap by 0.23 eV, and the same change turns the 0.56 eV in HSE06 into 0.34 eV.", "Some polarisation reaches 1 per μm at 0.53 eV, and at 0.66 eV all of them do, a spread of 0.13 eV. The first polarisation lies at 4° from a and the last nearly perpendicular to the ab plane, 87° apart.", "Up to 8 eV, the mean ε₂, smoothed, has peaks of 13 at 1.8 eV and 11 at 2.7 eV.", "Light of 589 nm lies above the direct gap, so the index there is the real part of a complex one, which we haven't tested and which can change fast with the wavelength. The mean index doesn't rise from 656 nm to 486, where it is 3.52 and 3.23, so it has no Abbe number.", "Sunlight (AM1.5G) offers 68.1 mA/cm² above the band gap of 0.34 eV, of which a film 500 nm thick on a mirror, with no reflection at its front, absorbs 63.8 by direct transitions. With only the radiative loss of a perfect absorber with that gap, a film's efficiency would be 6.2%.", "Without the coupling, by the same functional and shift, absorption would reach 1 per μm at 0.86 eV, which is 0.30 eV above its band gap of 0.56 eV; the spread between polarisations would be 0.12 eV; at 589 nm the absorption would be 47 per μm and the index 3.56; a film's efficiency would be 14.2%."]}, "run_times": {"this_property": ["r²SCAN single point (18 atoms, 16 k-points): 17 s on 4 vCPUs (AMD EPYC).", "r²SCAN single point (18 atoms, 60 k-points): 14 s on 16 vCPUs (AMD EPYC).", "r²SCAN single point with band energies, 4 runs (18 atoms, 40 k-points): from 10 s (bands at 11 k-points) to 30 s (bands at 89 k-points) on 16 vCPUs (AMD EPYC), summing to 65 s.", "HSE06 single point with band energies (18 atoms, 24 k-points, bands at 6 k-points): 49 s on 32 vCPUs (AMD EPYC).", "r²SCAN+SOC single point with band energies (18 atoms, 24 k-points, with a search for the band edges over many further k-points): 54 s on 16 vCPUs (AMD EPYC).", "r²SCAN+SOC ground state and band symmetries (18 atoms, 4×4×4 k-mesh): 6.1 min on 16 vCPUs (AMD EPYC).", "r²SCAN+SOC single point with independent-particle optics (18 atoms, 36 k-points, 288-point k-mesh for the optics, 318 empty bands): 97 min on 32 vCPUs (AMD EPYC).", "r²SCAN single point with independent-particle optics, 2 runs (18 atoms, 159 empty bands): 3.6 min (36 k-points, 288-point k-mesh for the optics) and 28 min (48 k-points) on 16 vCPUs (AMD EPYC).", "Together these used 63 vCPU-hours."]}}